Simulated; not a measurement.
{"formula": "Ca2P2Se6", "space_group": "P2_1/c", "property": "electronic permittivity and Born charges", "method": {"name": "HSE06 perturbation theory, with the ions held, on the structure from r²SCAN", "program": "dft", "known_error": "In our tests of HSE06 on 19 crystals without moments, the electronic permittivity was typically 2% from the measured one, and at worst 35% too low."}, "notes": ["Those differ slightly, which adds to the error of any difference between the runs, and can by itself fail a check.", "The indices and the reflectance, at normal incidence, hold well below the gap and above the vibrations, and the polarisability is by Clausius and Mossotti's relation. A single permittivity is a mean over directions, and the single index and the reflectance follow from the mean electronic permittivity. The principal indices are listed lowest first, and the birefringence is their spread.", "Tensors have x along a and y in the plane of a and b, and a Born tensor is that of the atom at its site's listed position, with a row for each direction of the field. An element's sites are numbered in the structure's order.", "The structure's stability wasn't tested in HSE06.", "The remaining notes are on the crystal's structure and ground state.", "The gap in r²SCAN is typically 20 to 30% too narrow, by our tests."], "caution": "Some of these results are doubtful; see the notes after them.", "structure": {"cell": {"a": 6.897, "b": 7.575, "c": 11.697, "beta": 124.04}, "sites": [["Ca", "4e", 0.2145, 0.1154, 0.2529], ["P", "4e", 0.1289, 0.6064, 0.0636], ["Se", "4e", 0.0947, 0.1898, 0.9352], ["Se", "4e", 0.2737, 0.7011, 0.9493], ["Se", "4e", 0.3877, 0.0127, 0.7631]], "relaxed_in": "r²SCAN", "starting_structure": "a measured one from the Crystallography Open Database"}, "values": {"electronic_permittivity": 5.86, "refractive_index": 2.42, "principal_refractive_indices": [2.403, 2.407, 2.454], "birefringence": 0.05, "reflectance_below_the_gap": 0.173, "electronic_polarisability_Å3_per_formula_unit": 37.4, "electronic_permittivity_tensor": [[5.78, 0, -0.04], [0, 5.79, 0], [-0.04, 0, 6.01]], "born_charges_e": [{"site": "Ca", "mean": 2.57, "tensor": [[2.58, -0.04, -0.14], [0.26, 2.55, -0.15], [0.09, -0.53, 2.58]]}, {"site": "P", "mean": 1.7, "tensor": [[1.88, -0.3, -0.19], [-0.29, 1.62, -0.37], [-0.08, -0.17, 1.61]]}, {"site": "Se1", "mean": -1.44, "tensor": [[-1.37, 0.36, 0.29], [0.25, -1.7, -0.19], [0.18, -0.16, -1.25]]}, {"site": "Se2", "mean": -1.42, "tensor": [[-1.59, 0.12, 0.11], [-0.01, -1.21, -0.05], [0.01, -0.3, -1.46]]}, {"site": "Se3", "mean": -1.41, "tensor": [[-1.5, 0.1, -0.07], [0.17, -1.26, -0.13], [-0.2, -0.27, -1.47]]}]}, "ground_state": {"method": "r²SCAN", "program": "dft", "energy_above_hull_meV_per_atom": 0, "magnetic_order": "none"}, "notes_on_the_results": {"notes": ["The field's k-mesh was a little too coarse. So HSE06's response is corrected by two thirds of the change that r²SCAN shows from that mesh to a converged one, since HSE06's electronic permittivity changed by about that share in our tests. Uncorrected, the mean electronic permittivity is 5.74.", "The remaining notes are on the crystal's structure and ground state.", "Learned potentials relaxed some other structures of this formula and put them higher, and DFT didn't calculate them, so one may still be lower."]}, "run_times": {"this_property": ["HSE06 single point (20 atoms, 12 k-points): 39 s on 16 vCPUs (AMD EPYC).", "HSE06 DFPT permittivity and Born charges with their ground state (20 atoms, 12 k-points): 21 min on 32 vCPUs (AMD EPYC).", "r²SCAN DFPT permittivity and Born charges with their ground state (20 atoms, 12 k-points): 2.5 min on 16 vCPUs (AMD EPYC).", "r²SCAN DFPT permittivity and Born charges with their ground state (20 atoms, 36 k-points, further k-points of its own for the field's response): 62 s on 16 vCPUs (AMD EPYC).", "Together these used 12 vCPU-hours."]}}